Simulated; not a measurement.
{"formula": "Ni3AgN", "space_group": "Pm-3m", "property": "phonon-limited electrical resistivity", "method": {"name": "An attempt at harmonic phonons and their coupling to the electrons by linear response in r²SCAN, without spin–orbit coupling", "program": "dft", "known_error": "In our tests, several metals that have been made had an imaginary phonon in PBEsol, and of the 48 that didn't, three had one in r²SCAN."}, "notes": ["The run wasn't on the structure given, but on the one to which it relaxes again in r²SCAN without moments."], "caution": "The crystal's structure or ground state is in some doubt; see the notes after the results.", "structure": {"cell": {"a": 3.792}, "sites": [["Ni", "3c", 0, 0.5, 0.5], ["Ag", "1a", 0, 0, 0], ["N", "1b", 0.5, 0.5, 0.5]], "relaxed_in": "r²SCAN", "starting_structure": "a calculated one, made by putting other elements into a structure from the Materials Project or the Crystallography Open Database and relaxing it with the learned potential PET-OMat"}, "values": {"resistivity_300K_microohm_cm": null}, "ground_state": {"method": "r²SCAN", "program": "dft", "energy_above_hull_meV_per_atom": 9, "magnetic_order": "ferromagnetic"}, "notes_on_the_results": {"notes": ["No value is given. The ground state has moments, which a run in PBEsol didn't keep, and this calculation is of the crystal without them.", "In r²SCAN it has an imaginary harmonic phonon, of 6.6i meV at q = (0.5, 0.5, 0.5) in the reciprocal axes of the cell that is given. The crystal may distort, or be held by its atoms' own motion, or the functional may be wrong. Over the three modes of that frequency, Ni has 67% of the atoms' mean square displacement and Ag 33%. Of the mean square motion between Ni and its nearest neighbours (N), nearly all is across the bonds.", "The remaining notes are on the crystal's structure and ground state.", "DFT often gives a metal weak moments that the real one lacks, so this one's may not be real."]}, "run_times": {"this_property": ["r²SCAN single point, 2 runs (5 atoms): 4 s (256 k-points) and 7 s (1,458 k-points) on 4 vCPUs (Intel Xeon 6975P-C).", "r²SCAN relaxation (5 atoms, 686 k-points, 5 steps): 8 s on 4 vCPUs (Intel Xeon).", "r²SCAN DFPT electron–phonon coupling with its ground state, Boltzmann resistivity and Eliashberg equations, stopped early after an imaginary phonon (5 atoms, 864 k-points, 32-point q-mesh): 92 s on 16 vCPUs (Intel Xeon).", "Together these used 26 vCPU-minutes."]}}